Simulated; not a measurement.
{"formula": "SrZnF4", "space_group": "P2_1/c", "property": "relaxed structure and formation energy", "method": {"name": "r²SCAN", "program": "dft", "known_error": "On oxides and halides in our tests, it missed measured formation enthalpies by 0.07 eV per atom and volumes by 1% on average. Its competing phases and elements may have used any of our builds. Put on one zero, their energies agreed within 0.13 meV per atom in nine of ten, but about one magnetic run in fifty ended in another state."}, "notes": ["A learned potential took the relaxation's first steps, and DFT finished it. No distortion of lower symmetry was looked for, except any that an order of spins or orbitals brings, so the crystal may be unstable against one.", "The hull is built from a list of measured and predicted phases of these elements, in the same method. Most of those were relaxed by a learned potential and then loosely by DFT, which in a few left the potential's cell as it was.", "A label such as F1 counts that element's sites, in the structure's order.", "The formation energy is relative to fcc Sr (ferromagnetic in r²SCAN, unlike the real metal; the moments lower that metal by about 8 meV per Sr atom), hcp Zn and F₂ molecules.", "The gap of a halide in r²SCAN is typically 25 to 35% too narrow, by our tests."], "values": {"formation_energy_eV_per_atom": -3.4, "energy_above_hull_meV_per_atom": 16, "cohesive_energy_eV_per_atom": 4.53, "band_gap_eV": 5.23, "gap_is_direct": true, "least_direct_gap_eV": 5.23, "density_g_per_cm3": 4.58, "volume_Å3_per_atom": 13.83, "magnetic_order": "none", "dimensions_of_bonding": 3, "is_polar": false, "nearest_neighbours_Å": {"Zn–F": 1.98, "Sr–F": 2.42}, "neighbours": {"Sr": "8 F at 2.42 to 2.84 Å [1 more F at 3.41 Å]", "Zn": "6 F at 1.98 to 2.07 Å [ZnF₆ octahedron, angles 77 to 101°]", "F1": "1 Zn at 2.07 Å and 3 Sr (1 at 2.43, 1 at 2.45 and 1 at 2.55 Å)", "F2": "1 Zn at 2.01 Å and 3 Sr (1 at 2.42, 1 at 2.52 and 1 at 2.84 Å)", "F3": "2 Zn at 2.05 and 2.06 Å (153° apart) and 1 Sr at 2.50 Å", "F4": "2 Zn at 1.98 and 2.05 Å (136° apart) and 1 Sr at 2.56 Å"}, "shortest_distances_of_other_pairs_Å": {"Sr–Zn": 3.53, "Zn–Zn": 3.73, "Sr–Sr": 4.0}, "lowest_mixture_of_other_formulas": [{"formula": "SrF2", "space_group": "Fm-3m", "share_of_atoms": 0.5, "formation_energy_eV_per_atom": -4.24, "structure_is_from": "the Materials Project"}, {"formula": "ZnF2", "space_group": "P4_2/mnm", "share_of_atoms": 0.5, "formation_energy_eV_per_atom": -2.591, "structure_is_from": "the Materials Project"}], "energy_above_that_mixture_meV_per_atom": 16}, "measured": ["Measured on SrZnF4 (I41/a): volume 14.42 Å³/atom (diffraction)."], "structure": {"cell": {"a": 7.609, "b": 5.563, "c": 7.981, "beta": 100.82}, "sites": [["Sr", "4e", 0.1692, 0.2307, 0.406], ["Zn", "4e", 0.3352, 0.7255, 0.1999], ["F", "4e", 0.11, 0.5076, 0.1624], ["F", "4e", 0.1568, 0.5081, 0.6364], ["F", "4e", 0.3285, 0.6637, 0.9452], ["F", "4e", 0.4357, 0.101, 0.789]], "relaxed_in": "r²SCAN", "before_relaxation": {"source": "a calculated one from the Alexandria database", "space_group": "P2_1/c", "cell": {"a": 7.785, "b": 5.659, "c": 8.045, "beta": 99.78}, "sites": [["Sr", "4e", 0.1655, 0.2277, 0.402], ["Zn", "4e", 0.3387, 0.7264, 0.198], ["F", "4e", 0.1109, 0.5092, 0.1634], ["F", "4e", 0.162, 0.5062, 0.6324], ["F", "4e", 0.3293, 0.6537, 0.9431], ["F", "4e", 0.4336, 0.0993, 0.7948]]}}, "notes_on_the_results": {"notes": ["Through its 8 F, Sr shares edges with 6 Sr and 4 Zn, and corners with 2 Zn. Through its 6 F, Zn shares edges with 4 Sr, and corners with 2 Sr and 4 Zn (Zn–F–Zn 136 to 153°).", "Another structure of this formula, one built by analogy with a form of BaZnF₄, in space group Cmc2_1, is level with the crystal, and has nearly the same volume.", "Another structure of this formula, a measured one (COD 1529059) in space group I4_1/a, lies 1 meV per atom above the crystal, which counts as a tie, and its volume is about 4% larger.", "No moments survive from a start with parallel spins.", "The band gap is direct, at Γ. The valence bands are as high at the zone-boundary point k = (0.5, 0, 0), to within 0.01 eV. Here k is in the reciprocal axes of the conventional cell."]}, "run_times": {"relaxation_and_ground_state": ["The learned potential PET-MAD, first guess at the structure, which DFT may not use (24 atoms): 10 s on 4 vCPUs (Intel Xeon).", "r²SCAN single point (24 atoms, 32 k-points, spin-polarised): 27 s on 4 vCPUs (Intel Xeon).", "r²SCAN single point (24 atoms, 120 k-points): 15 s on 16 vCPUs (Intel Xeon).", "r²SCAN relaxation (24 atoms, 32 k-points, 5 steps): 11 s on 16 vCPUs (Intel Xeon).", "r²SCAN single point with band energies, 2 runs (24 atoms, 32 k-points): 8 s (bands at 20 k-points) and 13 s (bands at 92 k-points) on 16 vCPUs.", "Together these used 15 vCPU-minutes."]}}